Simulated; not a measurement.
{"formula": "BaGa2As2O7", "space_group": "R32", "property": "electronic permittivity and Born charges", "method": {"name": "HSE06 perturbation theory, with the ions held, on the structure from r²SCAN", "program": "dft", "known_error": "In our tests of HSE06 on 19 crystals without moments, the electronic permittivity was typically 2% from the measured one, and at worst 35% too low."}, "notes": ["The indices and the reflectance, at normal incidence, hold well below the gap and above the vibrations, and the polarisability is by Clausius and Mossotti's relation. A single permittivity is a mean over directions, and the single index and the reflectance follow from the mean electronic permittivity. The principal indices are listed lowest first, and the birefringence is their spread.", "Tensors have x along a and y in the plane of a and b, and a Born tensor is that of the atom at its site's listed position, with a row for each direction of the field. An element's sites are numbered in the structure's order.", "The structure's stability wasn't tested in HSE06.", "The remaining notes are on the crystal's structure and ground state.", "The gap in r²SCAN is typically 20 to 30% too narrow, by our tests."], "values": {"electronic_permittivity": 2.93, "refractive_index": 1.71, "principal_refractive_indices": [1.653, 1.741, 1.741], "birefringence": 0.088, "reflectance_below_the_gap": 0.069, "electronic_polarisability_Å3_per_formula_unit": 19.4, "electronic_permittivity_tensor": [[3.03, 0, 0], [0, 3.03, 0], [0, 0, 2.73]], "born_charges_e": [{"site": "Ba", "mean": 2.71, "tensor": [[2.61, 0, 0], [0, 2.61, 0], [0, 0, 2.93]]}, {"site": "Ga", "mean": 2.85, "tensor": [[2.97, -0.25, 0], [0.25, 2.97, 0], [0, 0, 2.6]]}, {"site": "As", "mean": 2.38, "tensor": [[2.76, -0.17, 0], [0.17, 2.76, 0], [0, 0, 1.62]]}, {"site": "O1", "mean": -1.87, "tensor": [[-1.42, 0, 0], [0, -1.42, 0], [0, 0, -2.78]]}, {"site": "O2", "mean": -1.88, "tensor": [[-2.69, -0.55, 0.78], [-0.54, -1.52, -0.02], [0.26, -0.25, -1.43]]}]}, "structure": {"cell": {"a": 5.357, "c": 25.048}, "sites": [["Ba", "3a", 0, 0, 0], ["Ga", "6c", 0, 0, 0.4296], ["As", "6c", 0, 0, 0.2302], ["O", "3b", 0, 0, 0.5], ["O", "18f", 0.019, 0.5953, 0.9336]], "relaxed_in": "r²SCAN", "starting_structure": "a calculated one, made by putting other elements into a structure from the Materials Project or the Crystallography Open Database and relaxing it with the learned potential PET-OMat"}, "ground_state": {"method": "r²SCAN", "program": "dft", "energy_above_hull_meV_per_atom": 0, "magnetic_order": "none"}, "run_times": {"this_property": ["HSE06 single point (12 atoms, 16 k-points): 9 s on 16 vCPUs (AMD EPYC).", "HSE06 DFPT permittivity and Born charges with their ground state (12 atoms, 16 k-points, further k-points of its own for the field's response): 37 s on 16 vCPUs (AMD EPYC).", "Together these used 12 vCPU-minutes."]}}